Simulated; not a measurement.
{"formula": "C6H2PO2F5", "space_group": "P2_1", "property": "spin–orbit splittings at the band edges", "method": {"name": "r²SCAN with spin–orbit coupling", "program": "dft", "known_error": "In our tests on 11 semiconductors with no atom heavier than tellurium, r²SCAN's split-off energies were typically 5% under the measured ones (in Carrier and Wei, arXiv:cond-mat/0403409), while its gaps are usually too narrow, and its spin splittings have had only one test against measurement (Sakano et al., arXiv:1205.3005)."}, "notes": ["The bands, and so the gap, were made self-consistent with spin–orbit coupling, with no atom moved.", "Coordinates of k are in the reciprocal axes of the conventional cell.", "The remaining notes are on the crystal's structure and ground state.", "In a crystal of molecules, the gap in r²SCAN+rVV10 was typically 35 to 45% narrower than by G₀W₀ in our tests."], "values": {"r²SCAN_gap_without_the_coupling_eV": 4.16, "r²SCAN_gap_with_the_coupling_eV": 4.17, "valence_top_at": "Γ", "conduction_bottom_at": "near k = (0, 0.46, 0.25)", "valence_spin_splitting_meV": 0, "valence_spin_splitting_coefficient_α_eV_Å": "under 0.05", "conduction_spin_splitting_meV": 0}, "structure": {"cell": {"a": 5.934, "b": 5.814, "c": 10.704, "beta": 93.9}, "sites": [["C", "2a", 0.0971, 0, 0.3838], ["C", "2a", 0.1105, 0.1921, 0.7899], ["C", "2a", 0.1014, 0.6468, 0.2688], ["C", "2a", 0.116, 0.5479, 0.671], ["C", "2a", 0.216, 0.3946, 0.7565], ["C", "2a", 0.2062, 0.7979, 0.3543], ["H", "2a", 0.1, 0.2289, 0.0557], ["H", "2a", 0.472, 0.0007, 0.8872], ["P", "2a", 0.2457, 0.0184, 0.9137], ["O", "2a", 0.1363, 0.7888, 0.9229], ["O", "2a", 0.2561, 0.1721, 0.0327], ["F", "2a", 0.1966, 0.1471, 0.4644], ["F", "2a", 0.2199, 0.7426, 0.643], ["F", "2a", 0.214, 0.455, 0.244], ["F", "2a", 0.42, 0.4458, 0.8088], ["F", "2a", 0.4102, 0.7513, 0.4072]], "relaxed_in": "r²SCAN+rVV10", "starting_structure": "a calculated one from the Materials Cloud three-dimensional crystals database, as copied in the data set Massive Atomic Diversity"}, "ground_state": {"method": "r²SCAN+rVV10", "program": "dft", "energy_above_hull_meV_per_atom": 462, "magnetic_order": "none"}, "notes_on_the_results": {"notes": ["Without the coupling, neither edge is a threefold level that lies clear of the other bands, so no split-off energy is given.", "Spins at the valence edge: the band's two branches lie within 1 meV of each other. Near Γ they have no splitting that is linear in k, or one with a coefficient under 0.05 eV Å.", "Spins at the conduction edge: the band's two branches lie within 1 meV of each other. The edge lies 0.154 Å⁻¹ from the zone-boundary point k = (0, 0.5, 0), where time reversal makes them meet, and 2.0 meV lower than the band there. That is more than the splitting, so the edge has been moved by something else, and no linear coefficient describes it."]}, "run_times": {"this_property": ["r²SCAN single point (32 atoms, 36 k-points): 25 s on 4 vCPUs (AMD EPYC).", "r²SCAN single point (32 atoms, 120 k-points): 19 s on 16 vCPUs (AMD EPYC).", "r²SCAN single point with band energies, 2 runs (32 atoms, 36 k-points): 14 s (bands at 28 k-points) and 31 s (bands at 85 k-points) on 16 vCPUs (AMD EPYC).", "r²SCAN+SOC single point with band energies (32 atoms, 36 k-points, with a search for the band edges over many further k-points): 91 s on 16 vCPUs (AMD EPYC).", "Together these used 43 vCPU-minutes."]}}